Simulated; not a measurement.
{"formula": "Ba3Si2N2", "space_group": "P2_1/m", "property": "relaxed structure and formation energy", "method": {"name": "r²SCAN+rVV10", "program": "dft"}, "notes": ["A learned potential took the relaxation's first steps, and DFT finished it. No distortion of lower symmetry was looked for, except any that an order of spins or orbitals brings, so the crystal may be unstable against one.", "The hull is built from a list of measured and predicted phases of these elements, in the same method. Most of those were relaxed by a learned potential and then loosely by DFT, which in a few left the potential's cell as it was.", "The states at the Fermi level are averaged over about 0.1 eV.", "A label such as Ba1 counts that element's sites, in the structure's order.", "The formation energy is relative to bcc Ba, diamond Si and N₂ molecules.", "Our list of phases has no other structure of this formula, so none was compared."], "values": {"formation_energy_eV_per_atom": -0.879, "energy_above_hull_meV_per_atom": 150, "cohesive_energy_eV_per_atom": 4.58, "band_gap_eV": 0.0, "states_at_fermi_level_per_eV_per_atom": 0.21, "unenhanced_sommerfeld_coefficient_mJ_per_K2_per_mol_of_atoms": 0.49, "density_g_per_cm3": 4.69, "volume_Å3_per_atom": 25.09, "magnetic_order": "none", "dimensions_of_bonding": 3, "is_polar": false, "nearest_neighbours_Å": {"Si–N": 1.73, "Si–Si": 2.4, "Ba–N": 2.7}, "neighbours": {"Ba1": "5 N (1 at 2.72, 2 at 2.89 and 2 at 2.90 Å) and 3 Si (2 at 3.20 and 1 at 3.63 Å)", "Ba2": "2 N at 2.80 Å (91° apart) and 6 Si (2 at 3.39, 3 at 3.57 and 1 at 3.75 Å)", "Ba3": "3 N (1 at 2.70 and 2 at 2.79 Å) and 4 Si (2 at 3.36 and 2 at 3.54 Å)", "Si1": "2 N at 1.73 Å (112° apart) and 6 Ba (2 at 3.20, 2 at 3.36 and 2 at 3.39 Å)", "Si2": "2 Si at 2.40 Å (113° apart) and 7 Ba at 3.54 to 3.75 Å", "N1 and N2": "1 Si at 1.73 Å and 5 Ba at 2.70 to 2.90 Å [NSiBa₅ octahedron, angles 83 to 95°]"}, "shortest_distances_of_other_pairs_Å": {"Ba–Ba": 3.88}, "lowest_mixture_of_other_formulas": [{"formula": "BaSiN2", "space_group": "Cmce", "share_of_atoms": 0.571, "formation_energy_eV_per_atom": -1.447, "structure_is_from": "the Materials Project"}, {"formula": "Ba2Si", "space_group": "Pnma", "share_of_atoms": 0.429, "formation_energy_eV_per_atom": -0.471, "structure_is_from": "the Materials Project"}], "energy_above_that_mixture_meV_per_atom": 150}, "structure": {"cell": {"a": 9.577, "b": 4.005, "c": 10.026, "beta": 114.03}, "sites": [["Ba", "2e", 0.0376, 0.25, 0.1772], ["Ba", "2e", 0.6088, 0.25, 0.8585], ["Ba", "2e", 0.8078, 0.25, 0.4378], ["Si", "2e", 0.2308, 0.25, 0.8446], ["Si", "2e", 0.4287, 0.25, 0.449], ["N", "2e", 0.0727, 0.25, 0.6796], ["N", "2e", 0.1809, 0.25, 0.992]], "relaxed_in": "r²SCAN+rVV10", "before_relaxation": {"source": "a calculated one from the Open Quantum Materials Database", "space_group": "P2_1/m", "cell": {"a": 9.597, "b": 4.061, "c": 10.085, "beta": 114.12}, "sites": [["Ba", "2e", 0.0373, 0.25, 0.1777], ["Ba", "2e", 0.6057, 0.25, 0.8567], ["Ba", "2e", 0.8059, 0.25, 0.4373], ["Si", "2e", 0.2326, 0.25, 0.8454], ["Si", "2e", 0.428, 0.25, 0.4488], ["N", "2e", 0.074, 0.25, 0.6796], ["N", "2e", 0.182, 0.25, 0.9926]]}}, "notes_on_the_results": {"notes": ["Through its 5 N, Ba1 shares edges with 6 Ba, and corners with 8 Ba (Ba–N–Ba 93 to 177°). Through its 2 N, Ba2 shares an edge with 1 Ba, and corners with 6 Ba (Ba–N–Ba 91 to 177°). Through its 3 N, Ba3 shares edges with 3 Ba, and corners with 6 Ba (Ba–N–Ba 92 to 176°). That count leaves out Si.", "The relaxed crystal is itself among the listed phases, one built by analogy with a form of Ba₃Ge₂N₂.", "No moments survive from a start with parallel spins.", "Its electrons could fill whole bands, but these overlap the next by at least 1.05 eV."], "on_the_method": {"known_error": "On compounds with a large volume per atom in our tests, it missed measured formation enthalpies by 0.06 eV per atom and volumes by 1.7% on average. Its competing phases and elements may have used any of our builds. Put on one zero, their energies agreed within 0.13 meV per atom in nine of ten, but about one magnetic run in fifty ended in another state."}}, "run_times": {"relaxation_and_ground_state": ["The learned potential PET-MAD, first guess at the structure, which DFT may not use (14 atoms): 10 s on 4 vCPUs (Intel Xeon).", "r²SCAN+rVV10 single point (14 atoms, 32 k-points, spin-polarised): 18 s on 4 vCPUs (AMD EPYC).", "r²SCAN+rVV10 single point, 3 runs (14 atoms): from 7 s (100 k-points, light settings) to 13 s (240 k-points) on 16 vCPUs, summing to 30 s.", "r²SCAN+rVV10 relaxation, 2 runs (14 atoms): 21 s (120 k-points, 7 steps) and 26 s (240 k-points, 5 steps) on 16 vCPUs (AMD EPYC).", "r²SCAN+rVV10 single point with band energies (14 atoms, 140 k-points, bands at 201 k-points): 20 s on 16 vCPUs (AMD EPYC).", "Together these used 28 vCPU-minutes."]}}